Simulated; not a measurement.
{"formula": "PdCu6Zn", "space_group": "P-6m2", "property": "relaxed structure and formation energy", "method": {"name": "r²SCAN", "program": "dft", "known_error": "On alloys and other crystals with few anions or none in our tests, it missed measured formation enthalpies by 0.05 eV per atom and volumes by 1.5% on average. Its competing phases and elements may have used any of our builds. Put on one zero, their energies agreed within 0.13 meV per atom in nine of ten, but about one magnetic run in fifty ended in another state."}, "notes": ["A learned potential took the relaxation's first steps, and DFT finished it. No distortion of lower symmetry was looked for, except any that an order of spins or orbitals brings, so the crystal may be unstable against one.", "The hull is built from a list of measured and predicted phases of these elements, in the same method. Most of those were relaxed by a learned potential and then loosely by DFT, which in a few left the potential's cell as it was.", "In our tests the cohesive energies of 22 transition metals missed by 0.4 eV per atom on average, and a compound carries its elements' errors in proportion.", "The states at the Fermi level are averaged over about 0.1 eV.", "A label such as Cu1 counts that element's sites, in the structure's order.", "The formation energy is relative to fcc Pd (ferromagnetic in r²SCAN, unlike the real metal; the moments lower that metal by about 10 meV per Pd atom), fcc Cu and hcp Zn.", "Our list of phases has no other structure of this formula, so none was compared."], "values": {"formation_energy_eV_per_atom": -0.073, "energy_above_hull_meV_per_atom": 76, "cohesive_energy_eV_per_atom": 3.69, "band_gap_eV": 0.0, "states_at_fermi_level_per_eV_per_atom": 0.31, "unenhanced_sommerfeld_coefficient_mJ_per_K2_per_mol_of_atoms": 0.74, "density_g_per_cm3": 9.43, "volume_Å3_per_atom": 12.17, "magnetic_order": "none", "dimensions_of_bonding": 3, "is_polar": false, "nearest_neighbours_Å": {"Cu–Cu": 2.53, "Cu–Zn": 2.58, "Pd–Cu": 2.58}, "neighbours": {"Pd": "12 Cu (6 at 2.58 and 6 at 2.60 Å) [anticuboctahedron]", "Cu1": "8 Cu (2 at 2.56, 4 at 2.57 and 2 at 2.60 Å), 2 Pd at 2.58 Å and 2 Zn at 2.59 Å [anticuboctahedron]", "Cu2": "8 Cu (2 at 2.53, 4 at 2.57 and 2 at 2.64 Å), 2 Zn at 2.58 Å and 2 Pd at 2.60 Å [anticuboctahedron]", "Zn": "12 Cu (6 at 2.58 and 6 at 2.59 Å) [anticuboctahedron]"}, "shortest_distances_of_other_pairs_Å": {"Pd–Zn": 3.65}, "lowest_mixture_of_other_formulas": [{"formula": "Cu", "share_of_atoms": 0.75}, {"formula": "PdZn", "space_group": "P4/mmm", "share_of_atoms": 0.25, "formation_energy_eV_per_atom": -0.596, "structure_is_from": "the Materials Project"}], "energy_above_that_mixture_meV_per_atom": 76}, "structure": {"cell": {"a": 5.167, "c": 4.21}, "sites": [["Pd", "1a", 0, 0, 0], ["Cu", "3j", 0.5014, 0.4986, 0], ["Cu", "3k", 0.8297, 0.1703, 0.5], ["Zn", "1d", "1/3", "2/3", 0.5]], "relaxed_in": "r²SCAN", "before_relaxation": {"source": "a calculated one from the Alexandria database", "space_group": "P-6m2", "cell": {"a": 5.261, "c": 4.243}, "sites": [["Pd", "1a", 0, 0, 0], ["Cu", "3j", 0.5015, 0.4985, 0], ["Cu", "3k", 0.8294, 0.1706, 0.5], ["Zn", "1d", "1/3", "2/3", 0.5]]}}, "notes_on_the_results": {"notes": ["No lower state came from starting with parallel or opposed spins."]}, "run_times": {"relaxation_and_ground_state": ["The learned potential PET-MAD, first guess at the structure, which DFT may not use (8 atoms): 11 s on 4 vCPUs (AMD EPYC).", "r²SCAN single point, 10 runs: from 8 s (8 atoms, 490 k-points, light settings) to 51 s (16 atoms, 245 k-points, spin-polarised, light settings) on 4 vCPUs, summing to 3.1 min.", "r²SCAN single point, 2 runs (16 atoms, spin-polarised, light settings): 16 s (216 k-points) and 33 s (240 k-points) on 16 vCPUs.", "r²SCAN relaxation (8 atoms, 441 k-points, 5 steps): 19 s on 4 vCPUs (Intel Xeon).", "r²SCAN relaxation (8 atoms, 1,200 k-points, 5 steps): 14 s on 16 vCPUs (Intel Xeon).", "r²SCAN single point with band energies (8 atoms, 640 k-points, bands at 209 k-points): 32 s on 4 vCPUs (AMD EPYC).", "Together these used 33 vCPU-minutes."]}}